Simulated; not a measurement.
{"series": "AlN with 1 X on cation sites and 1 O on anion sites, in a cell of 48 formula units, stress-free", "what_changes": "the element X", "about": "These values are gathered from the members' own records, and the series may have further members that aren't given here. A pair of members is compared in the methods that have both. The methods disagree on it if two put it in opposite orders, each by more than any stated margin, and it's otherwise too close to tell if one is within that margin. Signs are counted likewise. A percentage is null where the mean size is within the margin. Agreement between methods doesn't show that they're right.", "quantities": [{"quantity": "the rock salt phase's energy over the wurtzite phase's, in meV per formula unit", "methods_and_checks": ["DFT, from structures that the learned potential PET-MAD proposed. Each semilocal functional has its own relaxations, and any other method is a single point on those of r²SCAN+rVV10. Rock salt's cations are always quasi-random. The nearest checks against measurements follow, for r²SCAN+rVV10. The dopant's share past which rock salt is lower than wurtzite, against where it first appears in films: 33% off on 4 values (mark 25%). This missed our marks. It's 49% against 35 to 40% in AlScN, 37% against 58% in ZnMgO, and 19% against 30% in AlCrN."], "members": [{"member": "Mg", "r²SCAN+rVV10": 288.7, "r²SCAN": 330.0, "PBEsol": 199.3, "LDA": 183.8, "HSE06": 280.1}, {"member": "Ca", "r²SCAN+rVV10": 310.7, "r²SCAN": 352.2, "PBEsol": 217.8, "LDA": 203.0, "HSE06": 302.9}, {"member": "Zn", "r²SCAN+rVV10": 309.9, "r²SCAN": 351.5, "PBEsol": 219.9, "LDA": 205.6, "HSE06": 301.4}, {"member": "Be", "r²SCAN+rVV10": 305.8, "r²SCAN": 346.9, "PBEsol": 213.9, "LDA": 199.1, "HSE06": 296.3}], "agreement": {"margin": 2.0, "all methods": {"on_each_member's_sign": {"agree": 4, "disagree": 0}, "on_each_pair's_order": {"agree": 5, "disagree": 0, "too_close_to_tell": 1}}, "r²SCAN against r²SCAN+rVV10": {"on_each_member's_sign": {"agree": 4, "disagree": 0}, "on_each_pair's_order": {"agree": 5, "disagree": 0, "too_close_to_tell": 1}, "mean_difference": 41.4, "mean_absolute_difference_as_percent_of_the_mean_size": 13.6, "mean_absolute_difference_in_changes_between_members_as_percent_of_their_mean_size": 2.4}, "PBEsol against r²SCAN+rVV10": {"on_each_member's_sign": {"agree": 4, "disagree": 0}, "on_each_pair's_order": {"agree": 5, "disagree": 0, "too_close_to_tell": 1}, "mean_difference": -91.0, "mean_absolute_difference_as_percent_of_the_mean_size": 30.0, "mean_absolute_difference_in_changes_between_members_as_percent_of_their_mean_size": 17.7}, "LDA against r²SCAN+rVV10": {"on_each_member's_sign": {"agree": 4, "disagree": 0}, "on_each_pair's_order": {"agree": 5, "disagree": 0, "too_close_to_tell": 1}, "mean_difference": -106.0, "mean_absolute_difference_as_percent_of_the_mean_size": 34.9, "mean_absolute_difference_in_changes_between_members_as_percent_of_their_mean_size": 17.1}, "HSE06 against r²SCAN+rVV10": {"on_each_member's_sign": {"agree": 4, "disagree": 0}, "on_each_pair's_order": {"agree": 5, "disagree": 0, "too_close_to_tell": 1}, "mean_difference": -8.6, "mean_absolute_difference_as_percent_of_the_mean_size": 2.8, "mean_absolute_difference_in_changes_between_members_as_percent_of_their_mean_size": 7.4}}}, {"quantity": "the wurtzite phase's gap, in eV", "methods_and_checks": ["DFT, from structures that the learned potential PET-MAD proposed. Each semilocal functional has its own relaxations, and any other method is a single point on those of r²SCAN+rVV10. The gap counts a defect's level. The nearest checks against measurements follow. The HSE06 gap, against AlScN, AlBN, AlYN and ZnMgO films: 12% off on 13 values (mark 10%); the changes are 39% off; 7 of 8 go the right way. This missed our marks."], "members": [{"member": "Mg", "r²SCAN+rVV10": 4.71, "r²SCAN": 4.72, "PBEsol": 3.94, "LDA": 4.23, "HSE06": 5.46}, {"member": "Ca", "r²SCAN+rVV10": 4.45, "r²SCAN": 4.47, "PBEsol": 3.73, "LDA": 4.01, "HSE06": 5.25}, {"member": "Zn", "r²SCAN+rVV10": 4.55, "r²SCAN": 4.56, "PBEsol": 3.83, "LDA": 4.11, "HSE06": 5.35}, {"member": "Be", "r²SCAN+rVV10": 4.86, "r²SCAN": 4.87, "PBEsol": 4.07, "LDA": 4.37, "HSE06": 5.6}], "agreement": {"margin": 0.03, "all methods": {"on_each_member's_sign": {"agree": 4, "disagree": 0}, "on_each_pair's_order": {"agree": 6, "disagree": 0}}, "r²SCAN against r²SCAN+rVV10": {"on_each_member's_sign": {"agree": 4, "disagree": 0}, "on_each_pair's_order": {"agree": 6, "disagree": 0}, "mean_difference": 0.0125, "mean_absolute_difference_as_percent_of_the_mean_size": 0.3, "mean_absolute_difference_in_changes_between_members_as_percent_of_their_mean_size": 2.2}, "PBEsol against r²SCAN+rVV10": {"on_each_member's_sign": {"agree": 4, "disagree": 0}, "on_each_pair's_order": {"agree": 6, "disagree": 0}, "mean_difference": -0.75, "mean_absolute_difference_as_percent_of_the_mean_size": 16.2, "mean_absolute_difference_in_changes_between_members_as_percent_of_their_mean_size": 18.7}, "LDA against r²SCAN+rVV10": {"on_each_member's_sign": {"agree": 4, "disagree": 0}, "on_each_pair's_order": {"agree": 6, "disagree": 0}, "mean_difference": -0.462, "mean_absolute_difference_as_percent_of_the_mean_size": 10.0, "mean_absolute_difference_in_changes_between_members_as_percent_of_their_mean_size": 13.7}, "HSE06 against r²SCAN+rVV10": {"on_each_member's_sign": {"agree": 4, "disagree": 0}, "on_each_pair's_order": {"agree": 6, "disagree": 0}, "mean_difference": 0.772, "mean_absolute_difference_as_percent_of_the_mean_size": 16.6, "mean_absolute_difference_in_changes_between_members_as_percent_of_their_mean_size": 16.5}}}, {"quantity": "the barrier to uniform reversal by the layered hexagonal structure, in meV per formula unit", "methods_and_checks": ["DFT, from structures that the learned potential PET-MAD proposed. Each semilocal functional has its own relaxations, and any other method is a single point on those of r²SCAN+rVV10. A barrier is its top over the starting state, so it leaves out the larger climb from any lower structure on the way. Barriers have no measured values. The nearest checks against measurements follow, for r²SCAN+rVV10. The steepest slope of a uniform reversal's energy against its polarisation, in stress-free cells, against alloy films' coercive fields: 4.0 times as large on 9 values (mark 50%). This missed our marks. In clamped AlScN it's 6 times. Films switch by nuclei and moving walls. That slope's relative changes, against those of coercive fields: the changes are 39% off; 12 of 14 go the right way. This met our marks."], "members": [{"member": "Mg", "r²SCAN+rVV10": 213.7, "r²SCAN": 222.3, "PBEsol": 183.2, "LDA": 182.1, "HSE06": 211.6}, {"member": "Ca", "r²SCAN+rVV10": 218.7, "r²SCAN": 227.6, "PBEsol": 186.1, "LDA": 184.8, "HSE06": 216.5}, {"member": "Zn", "r²SCAN+rVV10": 225.8, "r²SCAN": 234.6, "PBEsol": 194.7, "LDA": 194.2, "HSE06": 223.4}, {"member": "Be", "r²SCAN+rVV10": 225.8, "r²SCAN": 234.6, "PBEsol": 193.8, "LDA": 192.9, "HSE06": 223.7}], "agreement": {"margin": 2.0, "all methods": {"on_each_member's_sign": {"agree": 4, "disagree": 0}, "on_each_pair's_order": {"agree": 5, "disagree": 0, "too_close_to_tell": 1}}, "r²SCAN against r²SCAN+rVV10": {"on_each_member's_sign": {"agree": 4, "disagree": 0}, "on_each_pair's_order": {"agree": 5, "disagree": 0, "too_close_to_tell": 1}, "mean_difference": 8.77, "mean_absolute_difference_as_percent_of_the_mean_size": 4.0, "mean_absolute_difference_in_changes_between_members_as_percent_of_their_mean_size": 2.1}, "PBEsol against r²SCAN+rVV10": {"on_each_member's_sign": {"agree": 4, "disagree": 0}, "on_each_pair's_order": {"agree": 5, "disagree": 0, "too_close_to_tell": 1}, "mean_difference": -31.6, "mean_absolute_difference_as_percent_of_the_mean_size": 14.3, "mean_absolute_difference_in_changes_between_members_as_percent_of_their_mean_size": 16.6}, "LDA against r²SCAN+rVV10": {"on_each_member's_sign": {"agree": 4, "disagree": 0}, "on_each_pair's_order": {"agree": 5, "disagree": 0, "too_close_to_tell": 1}, "mean_difference": -32.5, "mean_absolute_difference_as_percent_of_the_mean_size": 14.7, "mean_absolute_difference_in_changes_between_members_as_percent_of_their_mean_size": 18.9}, "HSE06 against r²SCAN+rVV10": {"on_each_member's_sign": {"agree": 4, "disagree": 0}, "on_each_pair's_order": {"agree": 5, "disagree": 0, "too_close_to_tell": 1}, "mean_difference": -2.2, "mean_absolute_difference_as_percent_of_the_mean_size": 1.0, "mean_absolute_difference_in_changes_between_members_as_percent_of_their_mean_size": 2.3}}}, {"quantity": "the barrier on the lowest free path found, in meV per formula unit", "methods_and_checks": ["DFT, from structures that the learned potential PET-MAD proposed. Each semilocal functional has its own relaxations, and any other method is a single point on those of r²SCAN+rVV10. A barrier is its top over the starting state, so it leaves out the larger climb from any lower structure on the way. On a free path the rows of atoms needn't reverse in step, so its barrier depends on the cell's size. The main method is r²SCAN+rVV10. The other methods have only the saddle that is highest in the main one. Barriers have no measured values. The nearest checks against measurements follow, for r²SCAN+rVV10. The steepest slope of a uniform reversal's energy against its polarisation, in stress-free cells, against alloy films' coercive fields: 4.0 times as large on 9 values (mark 50%). This missed our marks. In clamped AlScN it's 6 times. Films switch by nuclei and moving walls. That slope's relative changes, against those of coercive fields: the changes are 39% off; 12 of 14 go the right way. This met our marks."], "members": [{"member": "Mg", "r²SCAN+rVV10": 88.8, "r²SCAN": 85.2, "PBEsol": 86.9, "LDA": 90.1, "HSE06": 85.9}, {"member": "Ca", "r²SCAN+rVV10": 86.2, "r²SCAN": 82.8, "PBEsol": 84.0, "LDA": 87.1, "HSE06": 83.3}, {"member": "Zn", "r²SCAN+rVV10": 91.9, "r²SCAN": 88.2, "PBEsol": 89.6, "LDA": 93.2, "HSE06": 88.5}, {"member": "Be", "r²SCAN+rVV10": 91.1, "r²SCAN": 87.6, "PBEsol": 88.9, "LDA": 92.4, "HSE06": 88.2}], "agreement": {"margin": 2.0, "all methods": {"on_each_member's_sign": {"agree": 4, "disagree": 0}, "on_each_pair's_order": {"agree": 4, "disagree": 0, "too_close_to_tell": 2}}, "r²SCAN against r²SCAN+rVV10": {"on_each_member's_sign": {"agree": 4, "disagree": 0}, "on_each_pair's_order": {"agree": 5, "disagree": 0, "too_close_to_tell": 1}, "mean_difference": -3.55, "mean_absolute_difference_as_percent_of_the_mean_size": 4.0, "mean_absolute_difference_in_changes_between_members_as_percent_of_their_mean_size": 5.2}, "PBEsol against r²SCAN+rVV10": {"on_each_member's_sign": {"agree": 4, "disagree": 0}, "on_each_pair's_order": {"agree": 4, "disagree": 0, "too_close_to_tell": 2}, "mean_difference": -2.15, "mean_absolute_difference_as_percent_of_the_mean_size": 2.4, "mean_absolute_difference_in_changes_between_members_as_percent_of_their_mean_size": 6.2}, "LDA against r²SCAN+rVV10": {"on_each_member's_sign": {"agree": 4, "disagree": 0}, "on_each_pair's_order": {"agree": 5, "disagree": 0, "too_close_to_tell": 1}, "mean_difference": 1.2, "mean_absolute_difference_as_percent_of_the_mean_size": 1.3, "mean_absolute_difference_in_changes_between_members_as_percent_of_their_mean_size": 6.2}, "HSE06 against r²SCAN+rVV10": {"on_each_member's_sign": {"agree": 4, "disagree": 0}, "on_each_pair's_order": {"agree": 5, "disagree": 0, "too_close_to_tell": 1}, "mean_difference": -3.02, "mean_absolute_difference_as_percent_of_the_mean_size": 3.4, "mean_absolute_difference_in_changes_between_members_as_percent_of_their_mean_size": 7.7}}}, {"quantity": "the polarisation that reverses by the layered hexagonal structure, in μC/cm²", "methods_and_checks": ["DFT, from structures that the learned potential PET-MAD proposed. Each semilocal functional has its own relaxations, and any other method is a single point on those of r²SCAN+rVV10. The nearest checks against measurements follow, for r²SCAN+rVV10. The polarisation, against the remanent one of AlScN, AlBN, AlYN, AlGdN, GaScN and ZnMgO films: 7% off on 15 values (mark 10%); the changes are 37% off; 6 of 6 go the right way. This met our marks."], "members": [{"member": "Mg", "r²SCAN+rVV10": 133.3, "r²SCAN": 133.1, "PBEsol": 132.1, "LDA": 134.3}, {"member": "Ca", "r²SCAN+rVV10": 132.0, "r²SCAN": 131.8, "PBEsol": 130.9, "LDA": 133.0}, {"member": "Zn", "r²SCAN+rVV10": 134.1, "r²SCAN": 133.8, "PBEsol": 133.0, "LDA": 135.2}, {"member": "Be", "r²SCAN+rVV10": 134.7, "r²SCAN": 134.4, "PBEsol": 133.5, "LDA": 135.6}], "agreement": {"margin": 0.3, "all methods": {"on_each_member's_sign": {"agree": 4, "disagree": 0}, "on_each_pair's_order": {"agree": 6, "disagree": 0}}, "r²SCAN against r²SCAN+rVV10": {"on_each_member's_sign": {"agree": 4, "disagree": 0}, "on_each_pair's_order": {"agree": 6, "disagree": 0}, "mean_difference": -0.25, "mean_absolute_difference_as_percent_of_the_mean_size": 0.2, "mean_absolute_difference_in_changes_between_members_as_percent_of_their_mean_size": 4.5}, "PBEsol against r²SCAN+rVV10": {"on_each_member's_sign": {"agree": 4, "disagree": 0}, "on_each_pair's_order": {"agree": 6, "disagree": 0}, "mean_difference": -1.15, "mean_absolute_difference_as_percent_of_the_mean_size": 0.9, "mean_absolute_difference_in_changes_between_members_as_percent_of_their_mean_size": 4.5}, "LDA against r²SCAN+rVV10": {"on_each_member's_sign": {"agree": 4, "disagree": 0}, "on_each_pair's_order": {"agree": 6, "disagree": 0}, "mean_difference": 1.0, "mean_absolute_difference_as_percent_of_the_mean_size": 0.7, "mean_absolute_difference_in_changes_between_members_as_percent_of_their_mean_size": 6.7}}}]}